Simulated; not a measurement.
{"formula": "Sc3Pd2Ga4", "space_group": "C2/m", "property": "plasma frequency and Fermi velocity", "method": {"name": "r²SCAN", "program": "The DFT code and BoltzTraP2 26.3.1", "known_error": "In our tests on 28 metals, its plasma frequencies missed the measured ones by 13% in the median and were mostly too high, most of all in the magnets Fe and FeSn, at 1.7 and 2.6 times the measured."}, "notes": ["BoltzTraP2 interpolated the bands from 988 irreducible k-points. The sums over the Fermi surface are at 300 K, without spin–orbit coupling. The plasma frequency is Drude's, unscreened. All electrons are taken to have one mean free path λ, which isn't calculated. Correlations that make electrons heavier are left out."], "values": {"plasma_frequency_eV": 3.13, "rms_fermi_velocity_1e5_m_per_s": 4.52, "resistivity_times_mean_free_path_1e-16_ohm_m2": 24.1, "lowest_plasma_frequency_eV": 2.63, "highest_plasma_frequency_eV": 3.48, "resistivity_times_mean_free_path_along_best_axis_1e-16_ohm_m2": 19.6, "resistivity_times_mean_free_path_along_worst_axis_1e-16_ohm_m2": 33.2}, "structure": {"cell": {"a": 9.769, "b": 4.362, "c": 8.262, "beta": 117.65}, "sites": [["Sc", "2a", 0, 0, 0], ["Sc", "4i", 0.3386, 0, 0.3282], ["Pd", "4i", 0.3888, 0, 0.7239], ["Ga", "4i", 0.0871, 0, 0.4184], ["Ga", "4i", 0.3081, 0, 0.9738]], "relaxed_in": "r²SCAN", "starting_structure": "a calculated one from the Alexandria database"}, "ground_state": {"method": "r²SCAN", "program": "dft", "energy_above_hull_meV_per_atom": 29, "magnetic_order": "none"}, "notes_on_the_results": {"notes": ["The plasma frequency is 3.48 eV along b, 3.21 at 7° from the normal to the bc plane and 2.63 at 7° from c, with a root mean square of 3.13. On their own k-mesh, these sums have 0.32 states per eV and atom at the Fermi level.", "The resistivity times λ is 19.6 × 10⁻¹⁶ Ω m² along b, 23.2 at 4° from the normal to the bc plane and 33.2 at 4° from c, with a harmonic mean of 24.1."]}, "run_times": {"this_property": ["r²SCAN single point with band energies, 5 runs (9 atoms, 288 k-points): from 8 s (bands at 134 k-points) to 24 s (bands at 988 k-points) on 16 vCPUs (AMD EPYC), summing to 72 s.", "BoltzTraP2, band interpolation and Boltzmann transport, 3 runs (9 atoms): from 4 s (5 bands, 134 irreducible k-points) to 9 s (6 bands, 988 irreducible k-points) on 4 vCPUs (AMD EPYC), summing to 19 s.", "Together these used 20 vCPU-minutes."]}}